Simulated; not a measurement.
{"formula": "TaNb2Pd8", "space_group": "C2/m", "property": "optical response and colour of a metal", "method": {"name": "r²SCAN", "program": "dft", "known_error": "In our tests on 21 metals, its reflectance near 633 nm missed the measured one by 4 percentage points in the median, but by 19 to 28 in copper, TiN and AuAl₂, and in an earlier test by 38 in VN."}, "notes": ["The spectrum is that of independent particles, without local fields or spin–orbit coupling. The free electrons' damping isn't calculated, but taken as 0.1 eV. The transitions between bands are smeared by 0.1 eV, and their lifetimes, which would smooth peaks and dips, are left out.", "A reflectance is a flat surface's at normal incidence, and the colour is that of its mirror reflection in daylight. They and ε are means over polarisations. The film is free-standing and has that mean ε, and the sunlight is AM1.5G. The sphere is far smaller than the wavelength, and a value for a range is a mean over photon energy. The dip is the lowest clear local minimum from 390 to 750 nm, and its place is only rough.", "The lowest plasmon is taken as the first energy at which ε₁ rises through zero with an ε₂ under 2, or under 5 if that zero is sharp. The strongest peak of energy loss can lie far higher. Over 8 eV ε₁ often grazes zero, so the plasmon can be many eV wide, and another zero could have counted. Its energy hasn't been tested against measurement."], "values": {"unscreened_plasma_energy_of_free_electrons_eV": 2.92, "least_unscreened_plasma_energy_over_polarisations_eV": 2.36, "polarisation_of_plasmon_and_onset": "in the direction in which the crystal conducts best", "lowest_plasmon_eV": 10.04, "interband_onset_eV": null, "reflectance_percent": {"450 nm": 54, "550 nm": 55, "633 nm": 55, "650 nm": 54}, "permittivity_at_633_nm": {"ε1": 8.5, "ε2": 27}, "dip_in_reflectance": {"wavelength_nm": 460, "reflectance_percent": 54}, "interband_ε2": {"0.5 eV": 73, "0.75 eV": 46, "1 eV": 37, "1.25 eV": 33, "1.5 eV": 28, "2 eV": 27, "3 eV": 25, "5 eV": 9.3}, "colour_CIELAB": {"L*": 79, "a*": 0, "b*": 0, "C*": 1}, "sunlight_absorbed_by_an_opaque_piece_percent": 42, "daylight_through_a_10_nm_film_percent": 16, "width_of_hyperbolic_range_eV": 0.0, "absorption_of_a_small_sphere_in_water_um2_per_um3": {"400 to 700 nm": 9.2, "700 to 1350 nm": 4.1}, "mean_interband_ε2_from_800_to_2500_nm": 40}, "structure": {"cell": {"a": 14.19, "b": 3.953, "c": 6.404, "beta": 108.13}, "sites": [["Ta", "2a", 0, 0, 0], ["Nb", "4i", 0.2819, 0, 0.3476], ["Pd", "4i", 0.0981, 0, 0.4454], ["Pd", "4i", 0.1796, 0, 0.9109], ["Pd", "4i", 0.3589, 0, 0.8106], ["Pd", "4i", 0.4582, 0, 0.2637]], "relaxed_in": "r²SCAN", "starting_structure": "a calculated one from the Alexandria database"}, "ground_state": {"method": "r²SCAN", "program": "dft", "energy_above_hull_meV_per_atom": 77, "magnetic_order": "none"}, "notes_on_the_results": {"notes": ["The free electrons' plasma energy is 2.92 eV (3.4 along b, 2.9 at 44° from a and 2.4 at 26° from c). The plasmon is given for light polarised in the direction in which the crystal conducts best. That polarisation's ε₁ first rises through zero at 0.97 eV, but with an ε₂ of 38 that is too damped to count as a plasmon. The lowest zero that is sharp, or has little loss, is the plasmon at 10.04 eV.", "For light polarised in the direction in which the crystal conducts best, the ε₂ of the transitions between bands is already over 1 at 0.3 eV, the lowest energy that is looked at, so no onset is given. A clear window, in which it stays under 1 just above the plasmon, is looked for only where the plasmon lies under 5 eV.", "At 633 nm, depending on the polarisation, the reflectance runs from 53 to 57%, a contrast of 4 points.", "The absorption of a small sphere of it in water has no strong, clear peak between 0.5 and 5 eV, but rises to 50 μm² per μm³ by 5 eV. The sphere's plasmon needs ε₁ near −3.5 and a small ε₂.", "From 0.43 eV to 0.96 eV, ε₁ is negative for one polarisation and positive for another, and that is the widest of several such stretches. But to count as hyperbolic it has to be larger in size than ε₂ in both, and no such range is 0.05 eV wide. Within that stretch it comes nearest at 0.69 eV, where ε is −12 + 51i along b and 12 + 51i nearly perpendicular to the ab plane."]}, "run_times": {"this_property": ["r²SCAN single point with independent-particle optics (11 atoms, 392 k-points, 196-point k-mesh for the optics, 200 bands, k·p interpolation between the k-points): 52 s on 16 vCPUs (Intel Xeon)."]}}